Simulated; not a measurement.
{"fragment": "CH3N", "formula": "CH3N", "face": "Mo(321)", "about": "Part of a network of reactions for the thermal atomic layer deposition of Mo on itself. The slab was cut from the crystal at rev-vdW-DF2's lattice (a = 3.149 Å), and is 8.2 Å thick, with its lowest 45% of atoms held. It has narrow (110) terraces, between close-packed steps. In rev-vdW-DF2's tests of this slab with Cl, CO and an adatom, a finer k-mesh than the energies' moved an energy of adsorption by up to 0.02 eV (0.9%), a wider cell (where the site was the same) by 0.010 eV (0.5%), and more held layers by 0.007 eV (0.4%), where the percentages are of those energies' mean size.", "method": "Plane-wave PAW DFT. rev-vdW-DF2 made the structures and vibrations, from starts that learned potentials proposed, and r²SCAN+rVV10, optB88-vdW and RPBE are single points on those structures. optB88-vdW is close kin to rev-vdW-DF2, so their agreement shows little, and RPBE has no dispersion, so it binds large fragments too weakly. A star marks what is adsorbed. Each fragment is alone in its cell on a clean face, where a film that grows is crowded and rough. Energies are electronic, with no zero-point energy unless they say so. The slab is Mo66, with its lowest 30 atoms held, in a cell of 1.11 nm² by 25 Å, with a dipole correction. Its k-mesh is 2×2 shifted for structures and 3×3 for energies, which are extrapolated from a Gaussian smearing of 0.2 eV. Each energy had a search for lower electronic states. rev-vdW-DF2's also tested for a magnet, and the other methods have spin only where it found one. Free molecules and solids were relaxed in rev-vdW-DF2 too, in cells and meshes of their own, and each method has one cutoff for them and the slab. Atoms count as bonded within 1.22 times the sum of their covalent radii plus 0.1 Å, and hollows of different stacking aren't told apart. Wavenumbers are with the slab held still, so by the reduced mass the stretch of a bond to one of its atoms is too low, by up to about half where that atom is much the lighter.", "search": "The learned potential PET-MAD relaxed 40 starts, which were made by docking it at random sites. It then tried 16 changes to the lowest. Another learned potential relaxed 96 more starts. DFT relaxed 5 of the proposed structures.", "known_errors": ["Against 9 binding energies of H, O and small molecules on Ru, Rh and Ir, derived from measurements, the mean absolute error was 0.33 eV (29% of the mean size) in rev-vdW-DF2, 0.49 (43%) in r²SCAN+rVV10, 0.33 (29%) in optB88-vdW and 0.29 (25%) in RPBE. In rev-vdW-DF2, all of them were too strong. RPBE's error is mostly that of NH₃ and two alkanes, which it binds too weakly or not at all. In rev-vdW-DF2, 7 differences between them of over 0.2 eV (0.61 on average) were 25% off, and 100% had the right sign. So rev-vdW-DF2 missed our pass mark (0.2 eV and 25%, with differences under 50% off and 85% right in sign). Trends between faces are barely tested. No measured case had a halogen, a precursor or a large ligand, or was on Mo or a compound.", "A random 75 early fragments were searched again, about three times as hard and from another seed. In rev-vdW-DF2 that found a state over 0.1 eV lower (3% of a mean formation energy) in 6 of them, by at most 0.8 eV. The larger ones among them had had about 50 to 65 starts on PET-MAD, where later ones have 112."], "first_starts_that_became_something_else_on_PET-MAD": {"CN* + 3 H*": 1, "HCN* + 2 H*": 1}, "formation_energy_eV": {"reaction": "CH4(g) + NH3(g) → CH3N* + 2 H2(g)", "rev-vdW-DF2": -0.54, "r²SCAN+rVV10": -0.51, "optB88-vdW": -0.58, "RPBE": 0.2, "range": "0.78 eV, 170% of their mean size (0.07 eV without RPBE)", "signs": "differ, but only by RPBE's"}, "in_rev-vdW-DF2": {"bonded": "N to 3 Mo", "bonds_to_the_slab_Å": {"N5–Mo(s)": [2.05, 2.08, 2.19]}, "own_bonds_Å": {"C1–H2": 1.1, "C1–H3": 1.1, "C1–H4": 1.1, "C1–N5": 1.47}, "bader_charge_e": -0.9, "bader_charges_e": {"C1": 0.32, "H2": 0.01, "H3": 0.01, "H4": 0.01, "N5": -1.24}, "work_function_eV": {"clean": 4.45, "with_it": 4.2}, "d_band_centre_of_the_bonded_atoms_when_clean_eV": -0.17, "largest_move_of_a_slab_atom_Å": 0.16, "wavenumbers_cm-1": "71 117 132 280 364 403 1033 1066 1079 1382 1425 1429 2895 2958 2963", "poses_and_their_eV_above_it_on_the_structures_mesh": [["N to 3 Mo", 0.0], ["N to 3 Mo", 0.02], ["N to 3 Mo", 0.1], ["N to 2 Mo", 0.11]], "structure_Å": "C1 0.00 0.00 2.41; H2 0.49 0.64 3.16; H3 -1.09 0.08 2.56; H4 0.30 -1.04 2.60; N5 0.38 0.42 1.05; Mo(s) -0.78 -0.30 -0.66; Mo(s) 2.15 0.10 0.02; Mo(s) 0.14 2.18 0.04"}, "run_times": ["a search for a fragment's poses with the learned potential PET-MAD (71 atoms): 100 s on 16 vCPUs (AMD EPYC).", "relaxations with a learned potential, and not DFT (71 atoms): 15 s on one shared H100.", "rev-vdW-DF2 relaxation of a slab, 6 runs (66 to 71 atoms): 29 to 293 s each on 16 vCPUs (AMD EPYC, Intel Xeon).", "rev-vdW-DF2 single point on a slab, with a search for lower electronic states, 3 runs (66 to 71 atoms): 16 to 1,145 s each on 16 vCPUs (AMD EPYC, Intel Xeon).", "r²SCAN+rVV10 single point on a slab, with a search for lower electronic states, 2 runs (66 to 71 atoms): 117 to 158 s each on 16 vCPUs (AMD EPYC).", "optB88-vdW single point on a slab, with a search for lower electronic states, 2 runs (66 to 71 atoms): 36 to 59 s each on 16 vCPUs (AMD EPYC).", "RPBE single point on a slab, with a search for lower electronic states, 2 runs (66 to 71 atoms): 34 to 47 s each on 16 vCPUs (AMD EPYC).", "rev-vdW-DF2 force constants of an adsorbate by finite differences in the DFT code (71 atoms): 1,093 s on 16 vCPUs (Intel Xeon)."]}